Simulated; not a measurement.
{"material": "amorphous SiO₂/largely crystalline HfO₂ with an oxide layer of 75% Ga and 25% Pr", "family": "dipole layers between amorphous silica and largely crystalline hafnia", "design": {"dopant": "Ga", "codopant": "Pr", "share": 25}, "added_cations_1e14_per_cm2": {"Ga": 5.44, "Pr": 1.81}, "method": "Learned potentials made this structure. NEP89 quenched the two films, and PET-MAD relaxed them, and then, with every mass set to 25 u, melted the middle of the stack at 5000 K, held it at 3200 K for 4.5 ps, cooled it to 1400 K in 9 ps and then to 100 K, and relaxed it. r²SCAN in our DFT code at 500 eV (PAW, Γ point, dipole correction) then relaxed it for up to 12 steps, towards 0.12 eV/Å. Atoms tagged 0 stayed where the potentials put them, and those tagged 2 moved as one body. The undoped stacks' and crystalline oxides' values were calculated beforehand in our DFT code, with the same PAW files. A threshold shift is the vacuum step of a blank, which is the same stack with a layer of HfO₂, less this stack's. The learned potential is poor for open 4f shells, so it melted La in place of Pr, and only the DFT relaxation tells the two apart. There Pr is trivalent, with its 4f electrons held in the core, so their levels are left out of the gap.", "check_against_measurements": "This method missed its check: for six elements, differences between mean shifts were 0.32 V off, where 0.25 was allowed and predicting no change gives 0.44. That supports a large change's direction, and not its size. The other quantities are unchecked. No measured shift was compared for Ga. No measured shift was compared for Pr.", "limits": "There is no silicon channel, gate metal or fixed charge, and the layer was put at the interface by hand. The potentials have no explicit long-range electrostatics. PET-MAD's energies favour large dipoles more than r²SCAN's do, so it probably exaggerates differences between layers. The slab's free faces can set its gap. The melt's height is fixed by an assumed volume for each oxide, which the added thickness mostly repeats.", "note": "This is one small glass. Its step scatters from glass to glass by 0.6 to 1.2 V, depending on the layer, so only the mean of many is a prediction. A state's shares are as our DFT code divides it among the atoms, and another division would give other shares.", "caution": "Some of these results are doubtful; see the notes after them.", "zero_of_the_shifts": "The blank only adds HfO₂ to HfO₂, which should shift nothing, yet its vacuum step lies 0.26 ± 0.05 V from that of the stack with no layer, for an unknown cause. So the zero of these shifts is unsure by about that much, and those from the blank were mostly more negative than the measured ones. This layer's mean shift is negative from the blank and positive from the stack with no layer, so the calculation doesn't show which way it moves a threshold.", "threshold_shift_of_all_cells_V": {"mean": -0.034, "standard_error": 0.068, "cells": 127, "mean_from_the_stack_with_no_layer": 0.227}, "r2SCAN": {"vacuum_step_hafnia_less_silica_eV": -0.523, "slab_gap_eV": 2.745, "highest_filled_state_shares": {"O": 0.94, "Si": 0.0, "Hf": 0.0, "Ga": 0.03, "Pr": 0.02}, "lowest_empty_state_shares": {"O": 0.48, "Si": 0.52, "Hf": 0.0, "Ga": 0.0, "Pr": 0.0}, "threshold_shift_V": -0.648, "largest_force_left_eV_per_angstrom": 0.056, "dopants": {"Ga": {"effective_coordination_number": 3.92, "oxygen_bond_angstrom": 1.853, "share_of_its_oxygens_on_Si": 0.16, "share_of_its_oxygens_on_Hf": 0.74}, "Pr": {"effective_coordination_number": 5.71, "oxygen_bond_angstrom": 2.466, "share_of_its_oxygens_on_Si": 0.25, "share_of_its_oxygens_on_Hf": 0.67}}, "Si_O_Si_bridges": 43, "oxygens_on_one_Si": 9, "O_O_bonds": 0}, "structure_from_the_learned_potentials": {"cell_angstrom": [10.5, 10.5, 29.0], "elements": "O O O O O Si Si O O O O O O O Si O O Si O O O Si Si Si Si O O Si O O O Si O Si O O O O O O O Si O O O Si O Si O O Si Si O O Si O Si O O Si Si O O O Si O Si O O Si O Si Hf Hf Hf Hf Hf O O O O Hf O O Hf O Hf Hf Hf O O O O Hf O Hf O O O O O O O O O O O O O O O Hf Hf O Hf O Hf O O O Hf O Hf O O O O Hf O Hf O Hf Hf Hf O O O O O O O O O Hf Ga O O O Ga Ga O O O O O O Pr Ga Pr Ga O O O Ga", "tags": "11101111001111100001111010001011000001101101100001000001001011000110000121212121212221212211122211122221221121121221221211112211111121221221221111111111111111111111", "positions_angstrom": [[4.727, 9.41, 13.062], [2.795, 8.868, 10.959], [1.923, 4.74, 10.25], [6.349, 4.383, 5.87], [7.056, 9.185, 8.96], [4.351, 8.964, 11.553], [1.603, 3.989, 11.692], [4.815, 7.415, 11.426], [3.03, 7.819, 6.223], [0.044, 4.913, 8.601], [6.261, 3.276, 10.3], [7.964, 3.51, 12.302], [8.19, 9.773, 12.751], [6.019, 5.226, 11.997], [1.645, 1.584, 15.466], [4.617, 9.996, 6.391], [5.6, 1.878, 5.877], [1.66, 4.864, 8.657], [2.139, 3.711, 7.625], [2.547, 4.456, 12.884], [7.471, 0.65, 10.523], [6.406, 3.611, 11.896], [2.552, 9.413, 9.46], [7.954, 4.515, 6.135], [5.488, 6.145, 10.747], [3.749, 8.804, 8.572], [10.024, 2.492, 7.556], [2.183, 3.877, 6.004], [4.549, 5.187, 9.834], [4.959, 3.397, 7.95], [1.795, 0.35, 16.48], [9.336, 3.06, 11.577], [3.728, 3.622, 5.574], [8.817, 10.15, 6.271], [9.662, 0.844, 5.539], [1.021, 2.878, 5.409], [1.15, 9.013, 8.57], [3.747, 2.652, 9.991], [6.6, 6.68, 9.662], [2.187, 6.271, 8.062], [6.198, 6.518, 19.058], [2.832, 1.57, 10.709], [5.723, 0.973, 8.35], [9.736, 9.759, 10.514], [5.17, 9.895, 10.501], [6.803, 7.678, 8.422], [1.872, 5.429, 5.596], [10.202, 9.527, 9.053], [5.679, 7.827, 7.253], [3.62, 0.822, 11.85], [5.149, 3.364, 6.322], [10.038, 2.383, 5.929], [9.385, 9.998, 7.772], [8.171, 4.303, 7.75], [5.798, 0.552, 6.767], [2.334, 0.51, 9.546], [9.48, 3.697, 8.498], [8.848, 3.365, 5.389], [9.511, 1.475, 11.939], [4.233, 8.568, 7.058], [6.325, 10.489, 9.58], [9.184, 3.13, 9.96], [7.244, 10.468, 6.388], [8.555, 5.945, 5.618], [9.135, 7.288, 6.338], [1.585, 2.393, 11.286], [4.893, 3.627, 9.508], [8.223, 7.359, 7.696], [0.26, 7.228, 6.515], [1.817, 6.752, 6.551], [8.934, 8.699, 5.536], [8.66, 0.167, 11.542], [0.94, 1.351, 23.175], [5.002, 4.989, 19.47], [3.534, 3.102, 22.09], [10.22, 8.266, 19.4], [8.783, 6.601, 22.067], [3.893, 1.342, 17.843], [2.418, 4.85, 21.795], [6.386, 5.276, 16.44], [7.663, 4.852, 21.782], [2.598, 3.148, 18.108], [4.905, 3.106, 23.564], [7.347, 10.096, 23.6], [6.199, 1.35, 23.186], [8.883, 8.311, 17.858], [3.535, 6.603, 22.087], [4.401, 1.09, 13.678], [8.781, 10.101, 22.066], [2.092, 3.099, 23.611], [6.18, 3.436, 18.837], [9.264, 6.545, 15.875], [3.577, 8.422, 18.027], [6.2, 4.851, 23.184], [10.15, 3.101, 23.542], [0.944, 4.849, 23.177], [1.534, 1.658, 18.874], [7.953, 10.488, 15.78], [2.535, 1.346, 14.162], [4.945, 1.358, 21.605], [4.945, 8.352, 21.603], [7.348, 6.602, 23.598], [2.09, 6.602, 23.604], [1.046, 8.44, 17.66], [7.664, 8.351, 21.779], [10.192, 1.355, 21.585], [9.308, 0.915, 17.802], [8.997, 6.67, 20.039], [10.192, 8.355, 21.587], [1.503, 6.329, 16.242], [0.932, 9.925, 19.678], [6.201, 8.349, 23.182], [7.489, 6.897, 16.885], [7.348, 3.102, 23.6], [0.944, 8.352, 23.175], [3.741, 6.657, 19.939], [3.533, 10.104, 22.086], [4.904, 10.104, 23.558], [6.465, 1.138, 17.759], [2.089, 10.102, 23.608], [2.345, 10.155, 18.266], [3.81, 3.091, 19.905], [5.186, 1.31, 19.464], [3.774, 10.253, 19.891], [10.151, 6.602, 23.541], [4.904, 6.603, 23.563], [9.286, 3.051, 19.936], [5.167, 8.296, 19.334], [3.608, 4.982, 17.915], [2.392, 6.736, 18.034], [0.928, 6.543, 19.376], [9.945, 4.958, 19.457], [8.781, 3.102, 22.067], [10.227, 1.219, 19.524], [2.416, 1.354, 21.792], [10.192, 4.85, 21.589], [7.106, 8.0, 15.024], [2.419, 8.355, 21.794], [4.942, 4.856, 21.604], [8.918, 10.052, 19.91], [10.148, 10.107, 23.54], [7.663, 1.351, 21.789], [4.907, 2.443, 15.265], [7.703, 10.01, 18.11], [0.206, 7.77, 16.054], [5.42, 2.76, 12.815], [8.653, 5.082, 17.92], [0.864, 4.206, 18.186], [7.241, 3.903, 17.375], [5.21, 1.138, 16.456], [2.182, 3.035, 16.122], [6.29, 10.043, 19.67], [4.427, 6.934, 14.805], [6.328, 8.558, 17.575], [4.926, 10.258, 15.294], [10.488, 4.08, 12.098], [10.354, 4.49, 15.94], [9.032, 1.416, 16.033], [4.206, 4.801, 14.586], [5.307, 8.494, 14.716], [10.252, 8.946, 14.793], [0.074, 1.961, 15.182], [8.314, 3.089, 16.136], [8.479, 9.201, 14.52]]}, "structure_after_r2SCAN": {"cell_angstrom": [10.5, 10.5, 29.0], "elements": "O O O O O Si Si O O O O O O O Si O O Si O O O Si Si Si Si O O Si O O O Si O Si O O O O O O O Si O O O Si O Si O O Si Si O O Si O Si O O Si Si O O O Si O Si O O Si O Si Hf Hf Hf Hf Hf O O O O Hf O O Hf O Hf Hf Hf O O O O Hf O Hf O O O O O O O O O O O O O O O Hf Hf O Hf O Hf O O O Hf O Hf O O O O Hf O Hf O Hf Hf Hf O O O O O O O O O Hf Ga O O O Ga Ga O O O O O O Pr Ga Pr Ga O O O Ga", "tags": "11101111001111100001111010001011000001101101100001000001001011000110000121212121212221212211122211122221221121121221221211112211111121221221221111111111111111111111", "positions_angstrom": [[4.526, 9.5, 13.05], [2.768, 8.897, 10.911], [1.914, 4.82, 10.248], [6.349, 4.383, 5.87], [7.023, 9.183, 8.96], [4.307, 9.005, 11.538], [1.563, 4.031, 11.659], [4.815, 7.461, 11.418], [3.03, 7.819, 6.223], [0.044, 4.913, 8.601], [6.279, 3.34, 10.245], [7.956, 3.547, 12.286], [7.94, 9.81, 12.555], [5.981, 5.211, 11.976], [1.282, 1.876, 15.164], [4.617, 9.996, 6.391], [5.6, 1.878, 5.877], [1.66, 4.864, 8.657], [2.139, 3.711, 7.625], [2.504, 4.487, 12.851], [7.513, 0.738, 10.368], [6.397, 3.604, 11.863], [2.545, 9.446, 9.421], [7.954, 4.515, 6.135], [5.472, 6.167, 10.752], [3.749, 8.804, 8.572], [10.024, 2.492, 7.556], [2.183, 3.877, 6.004], [4.528, 5.234, 9.809], [4.959, 3.397, 7.95], [1.377, 0.685, 16.236], [9.322, 3.068, 11.574], [3.728, 3.622, 5.574], [8.817, 10.15, 6.271], [9.662, 0.844, 5.539], [1.021, 2.878, 5.409], [1.15, 9.013, 8.57], [3.736, 2.71, 9.973], [6.599, 6.682, 9.662], [2.187, 6.271, 8.062], [5.784, 6.812, 18.787], [2.743, 1.628, 10.575], [5.723, 0.973, 8.35], [9.717, 9.766, 10.503], [5.18, 9.953, 10.539], [6.803, 7.678, 8.422], [1.872, 5.429, 5.596], [10.202, 9.527, 9.053], [5.679, 7.827, 7.253], [3.43, 0.828, 11.734], [5.149, 3.364, 6.322], [10.038, 2.383, 5.929], [9.385, 9.998, 7.772], [8.171, 4.303, 7.75], [5.798, 0.552, 6.767], [2.324, 0.55, 9.402], [9.48, 3.697, 8.498], [8.848, 3.365, 5.389], [9.476, 1.478, 11.924], [4.233, 8.568, 7.058], [6.317, 10.505, 9.572], [9.18, 3.143, 9.957], [7.244, 10.468, 6.388], [8.555, 5.945, 5.618], [9.135, 7.288, 6.338], [1.488, 2.471, 11.103], [4.893, 3.676, 9.499], [8.223, 7.359, 7.696], [0.26, 7.228, 6.515], [1.817, 6.752, 6.551], [8.934, 8.699, 5.536], [8.608, 0.206, 11.452], [0.514, 1.639, 22.871], [4.59, 5.275, 19.16], [3.109, 3.389, 21.786], [9.804, 8.523, 19.095], [8.357, 6.889, 21.763], [3.499, 1.668, 17.599], [1.992, 5.137, 21.491], [5.925, 5.436, 16.267], [7.237, 5.14, 21.478], [2.153, 3.398, 17.871], [4.48, 3.393, 23.26], [6.922, 10.383, 23.296], [5.774, 1.637, 22.882], [8.444, 8.552, 17.58], [3.11, 6.89, 21.784], [4.148, 1.271, 13.524], [8.355, 10.388, 21.762], [1.666, 3.386, 23.307], [5.768, 3.687, 18.644], [8.862, 6.742, 15.648], [3.159, 8.737, 17.759], [5.774, 5.138, 22.88], [9.724, 3.388, 23.238], [0.518, 5.136, 22.873], [1.121, 1.918, 18.647], [7.576, 10.687, 15.508], [2.229, 1.592, 13.92], [4.519, 1.645, 21.301], [4.519, 8.639, 21.299], [6.923, 6.889, 23.294], [1.665, 6.889, 23.3], [0.648, 8.682, 17.35], [7.238, 8.638, 21.475], [9.766, 1.642, 21.281], [8.941, 1.154, 17.476], [8.579, 6.944, 19.734], [9.767, 8.643, 21.283], [1.124, 6.491, 15.953], [0.495, 10.186, 19.373], [5.776, 8.636, 22.878], [7.066, 7.087, 16.675], [6.922, 3.39, 23.296], [0.518, 8.64, 22.871], [3.304, 6.919, 19.608], [3.107, 10.392, 21.783], [4.478, 10.392, 23.255], [6.131, 1.491, 17.504], [1.664, 10.389, 23.304], [1.922, 10.442, 17.994], [3.357, 3.422, 19.619], [4.804, 1.61, 19.203], [3.358, 10.545, 19.604], [9.725, 6.89, 23.237], [4.478, 6.89, 23.259], [8.844, 3.317, 19.64], [4.743, 8.609, 19.043], [3.201, 5.229, 17.557], [2.012, 7.038, 17.728], [0.51, 6.796, 19.039], [9.516, 5.221, 19.175], [8.355, 3.39, 21.763], [9.789, 1.489, 19.225], [1.991, 1.641, 21.488], [9.766, 5.137, 21.285], [6.713, 8.162, 14.865], [1.993, 8.642, 21.49], [4.517, 5.143, 21.3], [8.486, 10.337, 19.598], [9.722, 10.394, 23.237], [7.238, 1.638, 21.485], [4.535, 2.79, 15.036], [7.3, 10.275, 17.788], [-0.163, 7.927, 15.76], [5.497, 2.548, 12.632], [8.209, 5.294, 17.656], [0.414, 4.421, 17.92], [6.841, 4.054, 17.135], [4.826, 1.518, 16.253], [1.775, 3.346, 15.848], [5.868, 10.339, 19.356], [3.941, 7.295, 15.121], [5.895, 8.826, 17.286], [4.557, 10.562, 15.204], [10.459, 4.106, 12.102], [9.93, 4.673, 15.73], [8.662, 1.63, 15.701], [3.652, 5.093, 14.887], [4.909, 8.747, 14.796], [9.883, 9.13, 14.542], [-0.298, 2.243, 14.869], [7.93, 3.298, 15.875], [8.1, 9.316, 14.33]]}, "notes_on_the_results": {"known_limit": "Where our DFT code holds a lanthanide's 4f shell in the core, it uses pslibrary's PAW files with an added f projector. That projector was set by agreement with VASP, so a repeat in VASP isn't wholly independent. "}, "run_times": ["melt and quench of 2 cells with the learned potential PET-MAD, 64 runs (164 atoms): 2,189 to 5,315 s each on 4 vCPUs (AMD EPYC, Intel Xeon).", "r²SCAN relaxation in our DFT code, 127 runs (164 atoms): 112 to 1,288 s each on 16 vCPUs (AMD EPYC, Intel Xeon).", "HSE06 single point in our DFT code, 4 runs (164 atoms): 423 to 804 s each on 16 vCPUs (AMD EPYC, Intel Xeon).", "r²SCAN relaxation in our DFT code (164 atoms): 599 s on 16 vCPUs (AMD EPYC)."]}